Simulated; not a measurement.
{"formula": "FeCu3", "space_group": "P-6m2", "property": "plasma frequency and Fermi velocity", "method": {"name": "r²SCAN", "program": "The DFT code and BoltzTraP2 26.3.1", "known_error": "In our tests on 28 metals, its plasma frequencies missed the measured ones by 13% in the median and were mostly too high, most of all in the magnets Fe and FeSn, at 1.7 and 2.6 times the measured."}, "notes": ["BoltzTraP2 interpolated the bands from 350 irreducible k-points. The sums over the Fermi surface are at 300 K, without spin–orbit coupling. The plasma frequency is Drude's, unscreened. All electrons are taken to have one mean free path λ, which isn't calculated. Correlations that make electrons heavier are left out.", "These are the figures of the magnetic order that is given, and can change much with that order.", "The remaining notes are on the crystal's structure and ground state.", "r²SCAN puts the magnetic metals Cr, Fe and Co too low in energy beside many of their compounds, so one that has been made can seem unstable, most of all where that element is among its competing phases.", "r²SCAN can give a metal moments that are too large, or that the real one lacks, and can choose the wrong order."], "values": {"plasma_frequency_eV": 7.09, "rms_fermi_velocity_1e5_m_per_s": 7.34, "resistivity_times_mean_free_path_1e-16_ohm_m2": 8.35, "lowest_plasma_frequency_eV": 6.66, "highest_plasma_frequency_eV": 7.3, "resistivity_times_mean_free_path_along_best_axis_1e-16_ohm_m2": 7.55, "resistivity_times_mean_free_path_along_worst_axis_1e-16_ohm_m2": 10.6, "spin_polarisation_of_current_percent": 56}, "structure": {"cell": {"a": 2.528, "c": 8.409}, "sites": [["Fe", "1a", 0, 0, 0], ["Cu", "1b", 0, 0, 0.5], ["Cu", "2h", "1/3", "2/3", 0.2526]], "relaxed_in": "r²SCAN", "starting_structure": "a calculated one from the Alexandria database"}, "ground_state": {"method": "r²SCAN", "program": "dft", "energy_above_hull_meV_per_atom": 95, "magnetic_order": "ferromagnetic"}, "notes_on_the_results": {"notes": ["The plasma frequency is 7.30 eV in the ab plane and 6.66 along c, with a root mean square of 7.09.", "The resistivity times λ is 7.55 × 10⁻¹⁶ Ω m² in the ab plane and 10.6 along c, with a harmonic mean of 8.35.", "The mean plasma frequency is 6.27 eV for the majority spin and 3.31 eV for the minority spin, which add in squares. In these sums the two spins have 0.15 and 0.26 states per eV and atom, with root-mean-square velocities of 10.8 and 4.30 × 10⁵ m/s. With one relaxation time, the current's spin polarisation is 56%, in favour of the majority spin."]}, "run_times": {"this_property": ["r²SCAN single point with band energies (4 atoms, 5,408 k-points, bands at 148 k-points, spin-polarised): 67 s on 4 vCPUs (Intel Xeon).", "r²SCAN single point with band energies, 2 runs (4 atoms, 5,408 k-points, spin-polarised): 22 s (bands at 320 k-points) and 29 s (bands at 350 k-points) on 16 vCPUs (Intel Xeon).", "BoltzTraP2, band interpolation and Boltzmann transport, 2 runs (4 atoms, 10 bands): 14 s (148 irreducible k-points) and 14 s (350 irreducible k-points) on 4 vCPUs (AMD EPYC).", "Together these used 20 vCPU-minutes."]}}